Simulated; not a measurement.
{"formula": "CrPdPt2", "space_group": "P4/mmm", "property": "magnetic moments under pressure", "method": {"name": "r²SCAN, from cells of slightly less and more volume with the shape and atoms relaxed, at 0 K", "program": "dft", "known_error": "In our tests of r²SCAN on three strongly magnetic metals, the net moment's fall with pressure was within 12% of the measured one in two of them, but three times too small in YFe₂, and in 29 crystals whose d ln m/d ln V was 1 or more, another meta-GGA found no magnetic order in half, and typically differed by a factor of two in the rest."}, "notes": ["The values leave out spin–orbit coupling.", "The remaining notes are on the crystal's structure and ground state.", "r²SCAN puts the magnetic metals Cr, Fe and Co too low in energy beside many of their compounds, so one that has been made can seem unstable, most of all where that element is among its competing phases.", "r²SCAN can give a metal moments that are too large, or that the real one lacks, and can choose the wrong order."], "structure": {"cell": {"a": 3.898, "c": 3.904}, "sites": [["Cr", "1a", 0, 0, 0], ["Pd", "1c", 0.5, 0.5, 0], ["Pt", "2e", 0, 0.5, 0.5]], "relaxed_in": "r²SCAN", "starting_structure": "a calculated one from the Alexandria database"}, "values": {"log_moment_slope_with_log_volume": 0.68, "hydrostatic_bulk_modulus_GPa": 208}, "ground_state": {"method": "r²SCAN", "program": "dft", "energy_above_hull_meV_per_atom": 24, "magnetic_order": "antiferromagnetic"}, "notes_on_the_results": {"notes": ["With 2% less and more volume (steps of 0.02 in ln V), and the shape and atoms relaxed, in the same magnetic order, the pressure changes by +4.39 and −3.95 GPa, which is a bulk modulus of 208 GPa. Each 1% of volume changes a by 0.31% and c by 0.37%.", "The integral of the spin density's size, which is 0.95 μB per atom, changes by −1.39% when squeezed and by +1.33% when stretched, so d ln m/d ln V is 0.68."]}, "run_times": {"this_property": ["r²SCAN relaxation in a fixed cell, 7 runs (8 atoms, 9×9×9 k-mesh, spin-polarised, 1 step): 9 to 16 s each on 16 vCPUs, summing to 77 s."]}}